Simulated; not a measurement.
{"material": "amorphous SiO₂/largely crystalline HfO₂ with an oxide layer of Sm", "family": "dipole layers between amorphous silica and largely crystalline hafnia", "design": {"dopant": "Sm", "codopant": null, "share": 50}, "added_cations_1e14_per_cm2": {"Sm": 7.26}, "method": "Learned potentials made this structure. NEP89 quenched the two films, and PET-MAD relaxed them, and then, with every mass set to 25 u, melted the middle of the stack at 5000 K, held it at 3200 K for 4.5 ps, cooled it to 1400 K in 9 ps and then to 100 K, and relaxed it. r²SCAN in our DFT code at 500 eV (PAW, Γ point, dipole correction) then relaxed it for up to 12 steps, towards 0.12 eV/Å. Atoms tagged 0 stayed where the potentials put them, and those tagged 2 moved as one body. The undoped stacks' and crystalline oxides' values were calculated beforehand in our DFT code, with the same PAW files. A threshold shift is the vacuum step of a blank, which is the same stack with a layer of HfO₂, less this stack's. The learned potential is poor for open 4f shells, so it melted Y in place of Sm, and only the DFT relaxation tells the two apart. There Sm is trivalent, with its 4f electrons held in the core, so their levels are left out of the gap.", "check_against_measurements": {"summary": "This method missed its check against measured shifts twice. At first, against the stack with no layer, only three of La, Al, Y, Mg and Sc had the right sign, where four were asked. The blank was brought in after that, and Ti, Ta, Sr and three lanthanides were tried, the last with Y standing in for them in the melt. Differences between layers were then 0.32 V off (root mean square), where 0.25 was allowed and predicting no change gives 0.44. Against the blank, ten of the 11 shifts were too negative, and two of the three measured as positive weren't reproduced. The most negative shift was about twice the largest reported for it, and for the four new elements with negative measured shifts, differences were no better than predicting none. So the check supports a large change's direction, and not its size. Most measured doses are unknown, and two values are inferred from abstracts. The other elements, and the gap, thickness and energy, are unchecked.", "properties": {"threshold shift": {"bar": "missed, with differences between layers 0.32 V off, where 0.25 was allowed and predicting no change gives 0.44, and two of three measured positive shifts not reproduced", "least_change_taken_as_resolved": "0.75 V"}}}, "limits": "There is no silicon channel, gate metal or fixed charge, and the layer was put at the interface by hand. The potentials have no explicit long-range electrostatics. PET-MAD's energies favour large dipoles more than r²SCAN's do, so it probably exaggerates differences between layers. The slab's free faces can set its gap. The melt's height is fixed by an assumed volume for each oxide, which the added thickness mostly repeats.", "caution": "Some of these results are doubtful; see the notes after them.", "zero_of_the_shifts": "The blank only adds HfO₂ to HfO₂, which should shift nothing, yet its vacuum step lies 0.26 ± 0.05 V from that of the stack with no layer, for an unknown cause. So the zero of these shifts is unsure by about that much, and those from the blank were mostly more negative than the measured ones.", "cells": 127, "threshold_shift_V": {"mean": -0.612, "standard_error": 0.08}, "added_thickness_angstrom": {"mean": 2.815, "standard_error": 0.024}, "slab_gap_r2SCAN_plus_HSE06_opening_eV": {"mean": 4.89, "standard_error": 0.046}, "energy_per_cation_from_crystalline_oxide_eV": {"mean": -0.197, "standard_error": 0.029}, "single_cells_shifts_V": [-0.8, -0.6, 0.15, -1.95, -0.4, 1.25, 0.05, -0.65, -1.14, -0.69, -1.26, -1.38, -0.92, -1.78, 0.61, -1.13, -1.94, 0.44, -0.73, 0.77, -1.02, -0.34, -0.02, -0.46, -0.36, -1.71, -0.31, -2.5, -1.0, 0.05, -1.94, -1.28, 0.14, 0.57, -0.84, -0.89, -0.68, -1.16, -0.75, -3.45, -0.77, -0.54, -0.94, -0.34, -0.73, -0.98, 0.53, 0.86, -1.88, -1.98, -1.19, -0.79, 0.44, -0.03, 0.93, -1.14, -0.35, 0.41, -0.85, -0.58, -1.99, -1.2, -1.53, -2.01, 0.34, -2.01, -2.13, -0.73, -0.13, -1.39, 1.18, 1.02, -0.36, -0.96, -0.69, -0.59, -0.74, -4.13, -0.92, -2.05, -0.63, -1.26, 0.37, -0.24, 0.07, -1.11, 0.02, -1.0, 0.14, -0.83, -1.69, 0.65, -0.63, -0.21, -0.19, -1.38, 0.27, 0.22, -0.06, -0.37, -1.19, -0.62, -0.05, -0.16, -0.54, -0.36, -0.88, 0.74, -1.91, 0.08, -0.44, -0.21, -0.27, -0.39, -0.28, -0.15, -0.73, -0.06, 0.12, -0.66, -1.36, 0.6, -0.58, -1.14, -0.12, 1.4, 0.28], "report": "Means over 127 cells, each ± its standard error. Learned potentials melted, quenched and relaxed them, and r²SCAN relaxed their middles further.\nLeft out: 1 because the gap was under 0.2 eV.\nThreshold shift from the blank: −0.61 ± 0.08 V. Single cells scatter by 0.90 V, with quartiles of −1.13, −0.62 and −0.04 V.\nThat is a dipole of −0.22 ± 0.03 D for each added cation, counted positive where the hafnia's side is positive.\nFrom the stack with no layer, the shift would be −0.34 ± 0.08 V. The check against measurements didn't settle which zero is better.\nFormal ionic charges on the same atoms, with no electronic screening, would give −1.02 ± 0.33 V from the blank.\nIn 4 of the cells, HSE06 at fixed atoms moves the shift by −0.02 ± 0.02 V. That isn't included.\nNo measured shift was compared for Sm.\nSm: effective coordination number 5.4, with Sm–O bonds of 2.33 Å. Of its oxygens, 43% also bind Si and 61% Hf. Its depths have a standard deviation of 2.0 Å.\nAgainst the stack with no layer, Si–O–Si bridges change by −2.2 ± 0.2 a cell, and oxygens on just one Si by +4.5 ± 0.4. Against the blank, whose HfO₂ itself opens about two bridges, they change by −0.1 ± 0.2 and +0.3 ± 0.4.\nThickness added to the stack with no layer: +2.82 ± 0.02 Å. The melt was held 2.84 Å taller, by an assumed 39.2 Å³ for each added cation with its oxygen, so this thickness mostly repeats an input.\nGap of the whole slab: 4.89 ± 0.05 eV, against 5.09 in the blank. It is r²SCAN's mean of 3.89 eV, plus the 1.00 eV that HSE06 adds in 4 of the cells.\nIn r²SCAN the highest filled state lies 95% on O, with 31% in the two unmelted outer layers. In r²SCAN the lowest empty state lies 49% on O, 36% on Hf, 9% on Sm, 6% on Si, with 53% in the two unmelted outer layers. A state's shares are as our DFT code divides it among the atoms, and another division would give other shares.\nEnergy to take in a cation from Sm₂O₃ (space group 206, relaxed in r²SCAN in VASP): −0.20 ± 0.03 eV. It includes what the fast quench leaves in the glass.\nThe learned potential is poor for open 4f shells, so it melted Y in place of Sm, and only the DFT relaxation tells the two apart. There Sm is trivalent, with its 4f electrons held in the core, so their levels are left out of the gap.\nr²SCAN's root mean square force on the melted atoms was 0.55 eV/Å before it relaxed them. The largest force left in a cell has a median of 0.12 eV/Å, and is at most 1.57.", "notes_on_the_results": {"known_limit": "Where our DFT code holds a lanthanide's 4f shell in the core, it uses pslibrary's PAW files with an added f projector. That projector was set by agreement with VASP, so a repeat in VASP isn't wholly independent. "}, "run_times": ["melt and quench of 2 cells with the learned potential PET-MAD, 64 runs (164 atoms): 2,172 to 5,386 s each on 4 vCPUs (AMD EPYC, Intel Xeon).", "r²SCAN relaxation in our DFT code, 128 runs (164 atoms): 154 to 1,190 s each on 16 vCPUs (AMD EPYC, Intel Xeon).", "HSE06 single point in our DFT code, 4 runs (164 atoms): 457 to 624 s each on 16 vCPUs (AMD EPYC)."]}